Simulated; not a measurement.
{"formula": "CaMg6Si2", "space_group": "P4/mmm", "property": "plasma frequency and Fermi velocity", "method": {"name": "r²SCAN", "program": "The DFT code and BoltzTraP2 26.3.1", "known_error": "In our tests on 28 metals, its plasma frequencies missed the measured ones by 13% in the median and were mostly too high, most of all in the magnets Fe and FeSn, at 1.7 and 2.6 times the measured."}, "notes": ["BoltzTraP2 interpolated the bands from 252 irreducible k-points. The sums over the Fermi surface are at 300 K, without spin–orbit coupling. The plasma frequency is Drude's, unscreened. All electrons are taken to have one mean free path λ, which isn't calculated. Correlations that make electrons heavier are left out."], "values": {"plasma_frequency_eV": 4.8, "rms_fermi_velocity_1e5_m_per_s": 7.36, "resistivity_times_mean_free_path_1e-16_ohm_m2": 16.7, "lowest_plasma_frequency_eV": 4.73, "highest_plasma_frequency_eV": 4.95, "resistivity_times_mean_free_path_along_best_axis_1e-16_ohm_m2": 14.5, "resistivity_times_mean_free_path_along_worst_axis_1e-16_ohm_m2": 18.1}, "structure": {"cell": {"a": 4.368, "c": 10.324}, "sites": [["Ca", "1a", 0, 0, 0], ["Mg", "1b", 0, 0, 0.5], ["Mg", "1d", 0.5, 0.5, 0.5], ["Mg", "4i", 0, 0.5, 0.2727], ["Si", "2h", 0.5, 0.5, 0.1159]], "relaxed_in": "r²SCAN", "starting_structure": "a calculated one from the Alexandria database"}, "ground_state": {"method": "r²SCAN", "program": "dft", "energy_above_hull_meV_per_atom": 66, "magnetic_order": "none"}, "notes_on_the_results": {"notes": ["The plasma frequency is 4.73 eV in the ab plane and 4.95 along c, with a root mean square of 4.80. On their own k-mesh, these sums have 0.36 states per eV and atom at the Fermi level.", "The resistivity times λ is 18.1 × 10⁻¹⁶ Ω m² in the ab plane and 14.5 along c, with a harmonic mean of 16.7."]}, "run_times": {"this_property": ["r²SCAN single point with band energies (9 atoms, 256 k-points, bands at 50 k-points): 14 s on 4 vCPUs (Intel Xeon).", "r²SCAN single point with band energies, 4 runs (9 atoms, 256 k-points): from 7 s (bands at 115 k-points) to 9 s (bands at 320 k-points) on 16 vCPUs, summing to 31 s.", "BoltzTraP2, band interpolation and Boltzmann transport, 3 runs (9 atoms): from 8 s (5 bands, 50 irreducible k-points) to 10 s (6 bands, 252 irreducible k-points) on 4 vCPUs (AMD EPYC), summing to 28 s.", "Together these used 11 vCPU-minutes."]}}